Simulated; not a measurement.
{"formula": "Lu2(CN2)3", "space_group": "R-3c", "property": "core-level binding energy in X-ray photoemission", "of": {"line": "N 1s"}, "method": {"name": "HSE06 without the valence electrons' spin–orbit coupling, with a core electron taken out of one atom in a supercell of 88 atoms, and the valence electrons relaxed (ΔSCF)", "program": "dft", "known_error": "In our tests without moments, this calculation in HSE06 missed 25 measured lines of B to Ti by 0.45 eV on average, mostly on the low side."}, "notes": ["The hole leaves the supercell charged. The DFT code adds 0.53 eV for its periodic images, with the electrons' permittivity of 2.9 to 5.1 that it gives in r²SCAN.", "Counted from the valence band's top, an energy tells as much of that top as of the atom's charge, and a spectrum that is counted from the Fermi level would lie higher.", "The energies are the calculation's own, with no measured line to set their scale. In the supercell, the DFT code's search for a lower state of the electrons was off. Satellites, vibrations and surfaces are left out.", "The remaining notes are on the crystal's structure and ground state.", "The gap in r²SCAN is typically 20 to 30% too narrow, by our tests."], "values": {"binding_energy_from_the_valence_band_top_eV": 395.22, "counted_from": "the valence band's top"}, "structure": {"cell": {"a": 6.269, "c": 29.46}, "sites": [["Lu", "12c", 0, 0, 0.1641], ["C", "18e", 0.2965, 0, 0.25], ["N", "36f", 0.0042, 0.4099, 0.9559]], "relaxed_in": "r²SCAN", "starting_structure": "a measured one from the Crystallography Open Database"}, "ground_state": {"method": "r²SCAN", "program": "dft", "energy_above_hull_meV_per_atom": 0, "magnetic_order": "none"}, "notes_on_the_results": {"notes": ["The same calculation in plain r²SCAN gives 396.34 eV. Part of that difference is the core's own, and alike in all of the element's crystals."]}, "run_times": {"this_property": ["HSE06 single point (22 atoms, 16 k-points): 15 s on 16 vCPUs (Intel Xeon).", "r²SCAN DFPT permittivity and Born charges with their ground state (22 atoms, 32 k-points, further k-points of its own for the field's response): 23 s on 16 vCPUs (AMD EPYC).", "pydefect, image-charge correction: 2 s on 4 vCPUs (Intel Xeon).", "HSE06 ΔSCF core-level binding energy from a ground state and a spin-polarised core-hole run (88 atoms, 4 k-points): 44 min on 32 vCPUs (Intel Xeon).", "r²SCAN single point (22 atoms, 16 k-points): 7 s on 4 vCPUs (Intel Xeon).", "r²SCAN ΔSCF core-level binding energy from a ground state and a spin-polarised core-hole run (88 atoms, 4 k-points): 2.0 min on 16 vCPUs (AMD EPYC).", "Together these used 24 vCPU-hours."]}}